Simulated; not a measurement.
{"material": "amorphous Si₂₉Se₇₁", "nominal_atomic_percent": {"Se": 71.0, "Si": 29.0}, "how_its_cells_were_made": "A learned potential (a NEP) cooled 6 melts of about 100 atoms (starting temperature 1200 K) at 0.7 K/ps, under 0.3 GPa, and another, PET-MAD, annealed them. VASP, in r²SCAN+rVV10 without spin, then relaxed each glass's atoms and volume at 0 K. The melts were cooled under a load, which was chosen to bring six trial glasses near their measured densities. So fast a quench leaves more disorder than a real glass has, and the composition may really crystallise or unmix.", "cells": 6, "density": {"method": "The volume that VASP's r²SCAN+rVV10 gave after the learned potential's quench.", "known_error": "It was about 4% under the measured density in 32 chalcogenide glasses and films.", "g_per_cm3": 3.39}, "thermal_conductivity": {"method": "Calculated by the harmonic theory of Allen and Feldman, in r²SCAN+rVV10 without spin, by our plane-wave PAW DFT code. That relaxed each cell's atoms again at its volume, to 0.003 eV/Å, and found its force constants by perturbation theory, at 300 eV and Γ. They were interpolated to 4×4×4 wavevectors, with the long-ranged forces of the Born charges. A mode's diffusivity sums its couplings to the others by the heat flux, and we gave that sum's delta function a Gaussian's standard deviation of 0.46 to 0.48 meV, which is four spacings of the lower half of the modes. The modes have Bose–Einstein statistics, and the structure is frozen at every temperature. Anharmonicity, the long free paths of sound waves, any electrons' heat and a film's interfaces are left out.", "known_error": "It usually reads low, and it failed its check on changes. For about 35 chalcogenide glasses and films at room temperature, it gave a median of about 0.75 of the measured value, and 0.6 to 1.15 for eight in ten. Most bulk selenides read about 0.7, as did Ge₂Sb₂Te₅, the best-measured film, while one laboratory's films and two Te-rich glasses mostly read high. It followed the changes among bulk Ge–Ga–Se glasses, but among like tellurides it did worse than assuming none. Other temperatures are unchecked, and many such glasses soften or crystallise below 600 K.", "numerical_tests": "In tests on about ten chalcogenide cells, another k-point moved the value at 300 K by up to 4%, and the recommended 500 eV by about 1% at most. Leaving out the Born charges' forces lowered it by 2 to 6%. VASP's force constants, with our own sum, gave 7% more in one cell. Twice the atoms moved GeSe₂'s by −1 ± 3%.", "at_300_k_w_per_m_k": 0.156, "its_standard_error_over_the_cells": 0.006, "by_cell_at_300_k_w_per_m_k": {"1": 0.161, "2": 0.167, "3": 0.141, "4": 0.146, "5": 0.143, "6": 0.175}, "thermal_diffusivity_at_300_k_mm2_per_s": 0.132, "by_temperature_w_per_m_k": {"100 K": 0.123, "150 K": 0.137, "200 K": 0.146, "250 K": 0.152, "300 K": 0.156, "400 K": 0.16, "500 K": 0.162, "600 K": 0.164}}, "minimum_thermal_conductivity": {"method": "Cahill and Pohl's formula, for comparison, with the speeds of sound from Voigt's averages of VASP's r²SCAN+rVV10 elastic constants. For those a learned potential proposed how the ions follow a strain.", "known_error": "It reads high. For about 35 chalcogenides, the value at 300 K was a median 1.3 times the measured one, and 1.1 to 2.1 for eight in ten. Such cells' Young's moduli average about 14% under the measured ones, so the speeds are probably a little low.", "longitudinal_and_transverse_speeds_km_per_s": [2.2, 1.2], "at_300_k_w_per_m_k": 0.25, "at_high_temperature_w_per_m_k": 0.26}, "thermodynamics": {"method": "Our harmonic sums over the same r²SCAN+rVV10 modes of our DFT code, at constant volume.", "known_error": "They weren't checked against measurements. They leave out anharmonicity, expansion, the glass transition and the configurational entropy.", "heat_capacity_j_per_g_k": {"100 K": 0.224, "150 K": 0.277, "200 K": 0.311, "250 K": 0.333, "300 K": 0.347, "400 K": 0.364, "500 K": 0.372, "600 K": 0.377}, "vibrational_entropy_at_300_k_j_per_k_and_mole_of_atoms": 35.7, "zero_point_energy_mev_per_atom": 38.1}, "vibrations": {"method": "Our sums over the same harmonic r²SCAN+rVV10 modes and Allen–Feldman diffusivities of our DFT code, with the cells pooled. A participation ratio is 1 where all atoms share a mode's energy equally.", "known_error": "They weren't checked against measurements. In four cells of various glasses, VASP's wavenumbers agreed within about 5 cm⁻¹ (root mean square). So small a cell describes the lowest band poorly, and overstates a localised mode's participation ratio.", "columns": ["per cent of the modes", "their mean diffusivity in mm²/s", "per cent of the conductivity at 300 K", "their mean participation ratio at Γ", "per cent of the infrared intensity at Γ, by the Born charges of every cell"], "by_wavenumber_per_cm": {"0 to 50": [13.5, 0.321, 36.7, 0.38, 0.2], "50 to 100": [20.0, 0.169, 28.4, 0.37, 0.8], "100 to 150": [18.0, 0.104, 15.4, 0.35, 1.6], "150 to 200": [6.0, 0.053, 2.6, 0.2, 0.6], "200 to 250": [10.5, 0.017, 1.3, 0.12, 1.6], "250 to 300": [2.9, 0.002, 0.0, 0.03, 1.3], "300 to 350": [2.8, 0.007, 0.1, 0.04, 3.8], "350 to 400": [7.7, 0.1, 5.0, 0.12, 56.2], "400 to 450": [8.4, 0.124, 6.3, 0.15, 21.0], "450 to 500": [9.2, 0.077, 4.0, 0.15, 12.4], "500 to 550": [1.0, 0.009, 0.0, 0.06, 0.4]}}, "dielectric_response": {"method": "Perturbation theory in r²SCAN+rVV10 by our DFT code, on one shifted k-point, with the ions' part from the harmonic modes at Γ. One soft mode can dominate that part in a cell, so these are medians over every cell.", "known_error": "These weren't checked against measurements, and defect levels in a quenched cell's gap can inflate them. In 99 chalcogenide cells the electronic constant was a median 6% above that of a method in VASP, and the static one 9%.", "electronic_dielectric_constant": 4.86, "static_dielectric_constant": 6.24, "mean_born_charges_e": {"Se": -0.9, "Si": 2.21}}, "run_times": ["r²SCAN+rVV10 relaxation, perturbation theory with a field and Allen–Feldman sums in our DFT code, 6 runs (100 atoms): 851 to 1,120 s each on 16 vCPUs (AMD EPYC)."]}